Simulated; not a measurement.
{"material": "amorphous SiO₂/largely crystalline HfO₂ with an oxide layer of 75% Be and 25% Sr", "family": "dipole layers between amorphous silica and largely crystalline hafnia", "design": {"dopant": "Be", "codopant": "Sr", "share": 25}, "added_cations_1e14_per_cm2": {"Be": 5.44, "Sr": 1.81}, "method": "Learned potentials made this structure. NEP89 quenched the two films, and PET-MAD relaxed them, and then, with every mass set to 25 u, melted the middle of the stack at 5000 K, held it at 3200 K for 4.5 ps, cooled it to 1400 K in 9 ps and then to 100 K, and relaxed it. r²SCAN at 500 eV (PAW, Γ point, dipole correction) then relaxed it for up to 12 steps, towards 0.12 eV/Å. Atoms tagged 0 stayed where the potentials put them, and those tagged 2 moved as one body. The undoped stacks' and crystalline oxides' values were calculated beforehand in the DFT code, with the same PAW files. A threshold shift is the vacuum step of a blank, which is the same stack with a layer of HfO₂, less this stack's.", "check_against_measurements": "This method missed its check: for six elements, differences between mean shifts were 0.32 V off, where 0.25 was allowed and predicting no change gives 0.44. That supports a large change's direction, and not its size. The other quantities are unchecked. No measured shift was compared for Be. Measured with Sr alone, in other stacks: the most negative of five caps of unknown dose (Kirsch et al., Applied Physics Letters, 2008), whose shifts were 0.25 to 0.6 V in size (Sivasubramani et al., VLSI Symposium 2007).", "limits": "There is no silicon channel, gate metal or fixed charge, and the layer was put at the interface by hand. The potentials have no explicit long-range electrostatics. PET-MAD's energies favour large dipoles more than r²SCAN's do, so it probably exaggerates differences between layers. The slab's free faces can set its gap. The melt's height is fixed by an assumed volume for each oxide, which the added thickness mostly repeats.", "note": "This is one small glass. Its step scatters from glass to glass by 0.6 to 1.2 V, depending on the layer, so only the mean of many is a prediction. A state's shares are as the DFT code divides it among the atoms, and another division would give other shares.", "zero_of_the_shifts": "The blank only adds HfO₂ to HfO₂, which should shift nothing, yet its vacuum step lies 0.26 ± 0.05 V from that of the stack with no layer, for an unknown cause. So the zero of these shifts is unsure by about that much, and those from the blank were mostly more negative than the measured ones.", "threshold_shift_of_all_cells_V": {"mean": -0.321, "standard_error": 0.072, "cells": 128, "mean_from_the_stack_with_no_layer": -0.056}, "r2SCAN": {"vacuum_step_hafnia_less_silica_eV": -1.336, "slab_gap_eV": 3.982, "highest_filled_state_shares": {"O": 0.95, "Si": 0.0, "Hf": 0.04, "Sr": 0.0, "Be": 0.01}, "lowest_empty_state_shares": {"O": 0.39, "Si": 0.0, "Hf": 0.61, "Sr": 0.0, "Be": 0.0}, "threshold_shift_V": -0.522, "largest_force_left_eV_per_angstrom": 0.07, "dopants": {"Be": {"effective_coordination_number": 3.68, "oxygen_bond_angstrom": 1.639, "share_of_its_oxygens_on_Si": 0.45, "share_of_its_oxygens_on_Hf": 0.7}, "Sr": {"effective_coordination_number": 4.78, "oxygen_bond_angstrom": 2.59, "share_of_its_oxygens_on_Si": 0.8, "share_of_its_oxygens_on_Hf": 0.4}}, "Si_O_Si_bridges": 41, "oxygens_on_one_Si": 14, "O_O_bonds": 0}, "structure_from_the_learned_potentials": {"cell_angstrom": [10.5, 10.5, 28.0], "elements": "O O Si O Si O O O O O Si Si O O O O O O O Si O O Si O O O O O Si O O O O Si O Si O Si O O Si O O O Si O O O Si O Si Si Si Si Si O O O O O O O O O Si Si Si Si O Si O Si Hf O O O Hf Hf O O O O O O Hf Hf O O O O O O O O O O O O O O O Hf Hf O O Hf Hf O O Hf Hf O O O Hf O O Hf Hf Hf O Hf O O O O O Hf O O Hf Hf O Hf O O O O Hf Hf O O Hf Hf Sr Be O O O Be O Be Be O O Be O O Be Sr", "tags": "0001001101111000001110110011010100000101011001001011111111001111100000001122122121212221211112212222221121111222212211221121211222112111121211121111111111111111", "positions_angstrom": [[3.497, 2.172, 6.307], [4.709, 10.22, 8.634], [0.591, 2.062, 8.668], [7.497, 2.59, 9.503], [2.102, 1.363, 6.317], [1.678, 7.81, 5.209], [0.792, 2.092, 10.263], [2.693, 3.678, 11.112], [9.574, 1.588, 8.325], [8.715, 0.341, 10.449], [6.739, 3.978, 9.788], [8.654, 5.664, 11.726], [5.307, 3.811, 10.522], [1.025, 2.388, 5.651], [9.637, 4.157, 6.4], [4.038, 8.484, 5.861], [7.383, 0.137, 8.276], [5.687, 0.768, 6.467], [4.892, 8.406, 10.725], [4.032, 4.57, 11.125], [9.678, 6.358, 10.61], [10.448, 8.305, 8.942], [4.613, 1.003, 9.659], [7.596, 4.845, 10.86], [1.365, 6.654, 7.589], [8.922, 6.267, 8.02], [8.137, 8.256, 9.9], [2.342, 7.951, 9.885], [2.509, 8.99, 5.967], [7.146, 9.367, 11.989], [2.26, 10.498, 5.442], [3.192, 1.213, 10.38], [4.19, 7.248, 8.237], [8.236, 1.189, 9.144], [9.948, 6.637, 5.674], [6.011, 10.142, 7.608], [7.526, 5.428, 5.98], [3.966, 7.494, 9.835], [5.747, 3.474, 6.381], [5.78, 0.184, 13.721], [4.978, 2.168, 6.921], [7.99, 6.68, 12.798], [8.879, 4.449, 15.18], [4.911, 2.234, 8.564], [9.001, 5.64, 6.528], [6.084, 8.151, 14.03], [5.216, 6.1, 6.341], [1.629, 1.094, 7.865], [10.078, 4.63, 14.158], [0.963, 3.523, 8.028], [7.019, 6.854, 14.142], [9.244, 7.259, 9.275], [5.078, 4.438, 13.939], [2.127, 2.118, 11.215], [8.494, 9.369, 11.1], [3.718, 5.99, 10.429], [4.315, 5.017, 12.642], [0.684, 3.465, 14.312], [6.573, 4.87, 8.434], [2.074, 9.091, 7.519], [7.497, 1.68, 15.12], [5.691, 0.598, 10.758], [7.572, 3.204, 17.499], [5.592, 2.923, 13.671], [6.018, 1.574, 14.455], [6.244, 4.941, 6.827], [4.938, 7.596, 6.869], [1.471, 7.997, 8.515], [6.199, 8.6, 7.141], [1.042, 6.544, 5.99], [1.518, 5.007, 5.706], [0.704, 3.779, 6.426], [9.987, 7.27, 18.846], [4.466, 5.198, 19.194], [6.366, 6.451, 20.976], [9.866, 3.928, 20.786], [6.043, 4.037, 18.656], [8.116, 5.335, 21.268], [8.112, 9.214, 22.722], [5.202, 2.298, 18.207], [6.366, 3.926, 20.784], [10.222, 2.725, 18.405], [2.866, 6.45, 20.978], [10.402, 0.901, 14.412], [4.615, 5.336, 21.268], [1.114, 0.088, 21.254], [8.119, 6.776, 22.788], [8.35, 9.74, 14.508], [9.865, 1.207, 20.968], [8.951, 0.539, 16.67], [2.697, 3.824, 17.463], [2.399, 2.193, 15.393], [8.635, 5.163, 19.004], [4.613, 9.215, 22.726], [4.616, 6.775, 22.791], [0.845, 5.284, 19.168], [6.363, 9.179, 20.772], [4.614, 3.962, 22.737], [9.866, 6.453, 20.966], [4.613, 1.52, 22.783], [9.866, 9.182, 20.77], [6.366, 7.925, 22.359], [2.8, 9.313, 18.648], [4.653, 10.144, 19.164], [2.866, 9.176, 20.772], [8.183, 5.271, 16.884], [3.49, 1.855, 16.987], [9.918, 9.094, 17.979], [1.547, 7.675, 18.782], [1.114, 5.336, 21.267], [9.866, 7.923, 22.353], [1.116, 3.962, 22.739], [1.115, 1.519, 22.785], [0.596, 5.877, 14.531], [2.866, 7.925, 22.359], [2.864, 1.202, 20.967], [9.799, 8.954, 11.988], [2.13, 4.332, 15.603], [9.865, 2.669, 22.366], [6.365, 2.668, 22.364], [2.041, 6.226, 16.507], [0.043, 9.513, 13.812], [8.114, 3.961, 22.74], [10.413, 8.337, 15.42], [2.864, 3.926, 20.783], [6.594, 9.665, 17.047], [6.285, 5.434, 17.303], [4.614, 0.086, 21.252], [1.11, 6.774, 22.788], [6.365, 1.203, 20.97], [9.926, 0.82, 18.473], [2.679, 5.901, 18.385], [8.115, 1.52, 22.787], [6.982, 1.309, 17.247], [1.243, 0.136, 19.164], [3.968, 4.506, 15.079], [7.855, 7.011, 15.546], [1.114, 9.214, 22.725], [8.593, 8.789, 16.483], [8.115, 0.089, 21.253], [5.161, 1.461, 15.875], [7.836, 7.722, 18.346], [5.99, 8.614, 18.645], [2.865, 2.668, 22.362], [1.342, 6.971, 12.049], [8.865, 0.787, 15.054], [1.851, 8.822, 13.479], [2.977, 10.426, 16.975], [4.186, 7.743, 18.225], [6.91, 9.517, 13.602], [9.933, 6.468, 17.031], [0.515, 6.872, 15.852], [10.037, 4.077, 19.158], [6.285, 5.422, 14.276], [9.692, 4.752, 12.576], [1.172, 1.936, 14.112], [1.842, 1.651, 12.697], [7.997, 0.611, 19.072], [5.801, 9.618, 11.155], [3.918, 9.373, 14.717]]}, "structure_after_r2SCAN": {"cell_angstrom": [10.5, 10.5, 28.0], "elements": "O O Si O Si O O O O O Si Si O O O O O O O Si O O Si O O O O O Si O O O O Si O Si O Si O O Si O O O Si O O O Si O Si Si Si Si Si O O O O O O O O O Si Si Si Si O Si O Si Hf O O O Hf Hf O O O O O O Hf Hf O O O O O O O O O O O O O O O Hf Hf O O Hf Hf O O Hf Hf O O O Hf O O Hf Hf Hf O Hf O O O O O Hf O O Hf Hf O Hf O O O O Hf Hf O O Hf Hf Sr Be O O O Be O Be Be O O Be O O Be Sr", "tags": "0001001101111000001110110011010100000101011001001011111111001111100000001122122121212221211112212222221121111222212211221121211222112111121211121111111111111111", "positions_angstrom": [[3.497, 2.172, 6.307], [4.709, 10.22, 8.634], [0.591, 2.062, 8.668], [7.488, 2.58, 9.499], [2.102, 1.363, 6.317], [1.678, 7.81, 5.209], [0.79, 2.088, 10.26], [2.684, 3.652, 11.128], [9.574, 1.588, 8.325], [8.709, 0.333, 10.444], [6.729, 3.966, 9.778], [8.692, 5.606, 11.683], [5.296, 3.804, 10.51], [1.025, 2.388, 5.651], [9.637, 4.157, 6.4], [4.038, 8.484, 5.861], [7.383, 0.137, 8.276], [5.687, 0.768, 6.467], [4.876, 8.392, 10.732], [4.02, 4.55, 11.115], [9.693, 6.333, 10.578], [10.448, 8.305, 8.942], [4.618, 0.999, 9.654], [7.594, 4.82, 10.845], [1.365, 6.654, 7.589], [8.922, 6.267, 8.02], [8.125, 8.242, 9.853], [2.339, 7.934, 9.881], [2.509, 8.99, 5.967], [7.147, 9.314, 11.936], [2.26, 10.498, 5.442], [3.19, 1.202, 10.348], [4.19, 7.248, 8.237], [8.236, 1.189, 9.144], [9.948, 6.637, 5.674], [6.011, 10.142, 7.608], [7.526, 5.428, 5.98], [3.956, 7.481, 9.833], [5.747, 3.474, 6.381], [5.768, 0.078, 13.631], [4.978, 2.168, 6.921], [8.056, 6.615, 12.774], [8.888, 4.351, 15.066], [4.911, 2.234, 8.564], [9.001, 5.64, 6.528], [6.099, 8.042, 13.956], [5.216, 6.1, 6.341], [1.629, 1.094, 7.865], [10.103, 4.506, 14.066], [0.963, 3.523, 8.028], [7.041, 6.755, 14.082], [9.251, 7.254, 9.264], [5.091, 4.345, 13.886], [2.129, 2.084, 11.2], [8.494, 9.342, 11.053], [3.689, 5.972, 10.426], [4.299, 4.995, 12.634], [0.684, 3.33, 14.248], [6.573, 4.87, 8.434], [2.074, 9.091, 7.519], [7.509, 1.553, 14.993], [5.688, 0.593, 10.758], [7.574, 3.077, 17.366], [5.595, 2.835, 13.565], [6.02, 1.478, 14.346], [6.244, 4.941, 6.827], [4.938, 7.596, 6.869], [1.471, 7.997, 8.515], [6.199, 8.6, 7.141], [1.042, 6.544, 5.99], [1.518, 5.007, 5.706], [0.704, 3.779, 6.426], [9.999, 7.133, 18.757], [4.478, 5.04, 19.083], [6.374, 6.279, 20.859], [9.874, 3.756, 20.669], [6.064, 3.901, 18.545], [8.124, 5.163, 21.151], [8.119, 9.042, 22.605], [5.219, 2.16, 18.107], [6.374, 3.754, 20.667], [10.237, 2.578, 18.286], [2.873, 6.278, 20.86], [10.422, 0.773, 14.346], [4.623, 5.164, 21.151], [1.122, -0.084, 21.137], [8.127, 6.604, 22.671], [8.359, 9.621, 14.422], [9.873, 1.035, 20.851], [8.951, 0.411, 16.569], [2.701, 3.69, 17.379], [2.4, 2.06, 15.319], [8.628, 5.006, 18.901], [4.621, 9.043, 22.608], [4.623, 6.603, 22.674], [0.844, 5.126, 19.055], [6.37, 9.007, 20.655], [4.622, 3.79, 22.62], [9.874, 6.281, 20.849], [4.621, 1.348, 22.665], [9.874, 9.01, 20.653], [6.374, 7.753, 22.241], [2.802, 9.161, 18.529], [4.658, 9.991, 19.047], [2.873, 9.004, 20.654], [8.188, 5.142, 16.788], [3.504, 1.726, 16.9], [9.948, 8.962, 17.868], [1.549, 7.525, 18.689], [1.122, 5.164, 21.15], [9.874, 7.751, 22.236], [1.124, 3.79, 22.622], [1.123, 1.347, 22.668], [0.629, 5.746, 14.441], [2.873, 7.753, 22.242], [2.872, 1.03, 20.849], [9.802, 8.904, 11.915], [2.144, 4.203, 15.524], [9.873, 2.497, 22.249], [6.373, 2.496, 22.247], [2.051, 6.097, 16.417], [0.066, 9.391, 13.734], [8.122, 3.789, 22.623], [10.425, 8.192, 15.323], [2.871, 3.754, 20.666], [6.59, 9.536, 16.935], [6.295, 5.316, 17.204], [4.621, -0.086, 21.135], [1.118, 6.602, 22.671], [6.373, 1.031, 20.853], [9.938, 0.673, 18.369], [2.691, 5.75, 18.291], [8.123, 1.348, 22.669], [6.992, 1.18, 17.125], [1.264, -0.013, 19.048], [4.01, 4.376, 15.057], [7.859, 6.902, 15.487], [1.122, 9.042, 22.607], [8.61, 8.672, 16.4], [8.123, -0.083, 21.136], [5.17, 1.38, 15.764], [7.858, 7.604, 18.25], [5.991, 8.471, 18.52], [2.873, 2.496, 22.245], [1.403, 6.806, 12.018], [8.872, 0.649, 14.956], [1.865, 8.692, 13.39], [3.012, 10.286, 16.86], [4.187, 7.589, 18.109], [6.921, 9.415, 13.543], [9.944, 6.329, 16.94], [0.523, 6.736, 15.768], [10.057, 3.922, 19.046], [6.323, 5.312, 14.192], [9.738, 4.659, 12.48], [1.182, 1.812, 14.066], [1.869, 1.556, 12.662], [8.006, 0.461, 18.961], [5.787, 9.61, 11.157], [3.93, 9.248, 14.622]]}, "run_times": ["melt and quench of 2 cells with the learned potential PET-MAD, 64 runs (160 atoms): 2,404 to 5,234 s each on 4 vCPUs (AMD EPYC, Intel Xeon).", "r²SCAN relaxation, 128 runs (160 atoms): 104 to 851 s each on 16 vCPUs (AMD EPYC, Intel Xeon).", "HSE06 single point, 4 runs (160 atoms): 372 to 573 s each on 16 vCPUs (AMD EPYC, Intel Xeon)."]}